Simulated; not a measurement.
{"formula": "Cu2GaBS4", "space_group": "I-4", "property": "point defect", "of": {"defect": "S vacancy"}, "method": {"name": "r²SCAN supercell at one k-point, searched from several starting structures in PBEsol, corrected for its size, and set against HSE06's band edges", "program": "VASP 6.6.1, with our DFT code for the band edges and the permittivity, and pydefect 0.10.1 for the correction", "known_error": "Seven anion vacancies' levels were 0.6 eV from measured ones on average; formation energies were 0.5 eV off for Schottky and Frenkel pairs, nearly all in halides, and a like calculation of neutral oxygen vacancies was 0.8 eV off."}, "notes": ["Charges from +2 to −4 were calculated, in a supercell of 48 atoms whose images lie 9.5 Å apart. There, at one mean-value k-point, away from Γ, VASP relaxed 20 defect structures with PBEsol, and then, with r²SCAN, the best at each charge that the defect held. A relaxation stops, often at its first step in the second functional, once it is predicted to gain under 4 meV more in the first or 8 meV in the second, and that gain is counted. One that runs out of steps may have up to 50 meV left. The size correction (after Kumagai and Oba) uses a static permittivity of 9.4 to 9.7 by axis.", "The remaining notes are on the crystal's structure and ground state.", "r²SCAN puts Cu's and Ag's filled d levels too high, so such a compound's gap is typically 0.6 to 1.1 eV too narrow, and can close."], "caution": "Some of these results are doubtful; see the notes after them.", "structure": {"cell": {"a": 5.138, "c": 9.851}, "sites": [["Cu", "2a", 0, 0, 0], ["Cu", "2c", 0, 0.5, 0.25], ["Ga", "2b", 0, 0, 0.5], ["B", "2d", 0, 0.5, 0.75], ["S", "8g", 0.2185, 0.2778, 0.8627]], "relaxed_in": "r²SCAN", "starting_structure": "a calculated one from the Open Quantum Materials Database"}, "values": {"host_band_gap_eV": 3.08, "stable_charges": [2, 0, -1, -2], "further_charges_may_be_stable": true, "transition_levels": [{"charges": "+2/0", "above_valence_band_eV": 0.42, "below_conduction_band_eV": 2.66}, {"charges": "0/-1", "above_valence_band_eV": 1.84, "below_conduction_band_eV": 1.24}, {"charges": "-1/-2", "above_valence_band_eV": 2.21, "below_conduction_band_eV": 0.87}], "formation_energy_with_fermi_level_at_valence_band_top_eV": {"+2": 1.11, "0": 1.94, "-1": 3.78, "-2": 5.99}, "formation_energy_with_fermi_level_in_mid_gap_eV": 1.94, "growth_for_these_energies": {"favours_the_defect": "most", "chemical_potentials_from_elements_at_0_K_eV": {"S": -0.74}, "in_equilibrium_with": ["the phases into which the crystal would decompose, in its place", "elemental Cu", "solid CuBS₂ from the Materials Project", "solid CuB₄S₂ from our own calculations"]}, "opposite_growth": {"chemical_potentials_from_elements_at_0_K_eV": {"S": -0.36}, "in_equilibrium_with": ["the phases into which the crystal would decompose, in its place", "solid CuBS₂ from the Materials Project", "solid B₂S₃ from our own calculations", "solid Cu₃BS₄ from Alexandria"], "adds_to_formation_energy_eV": 0.38}, "unpaired_electrons": {"+2": 0, "0": 0, "-1": 1, "-2": 0}, "capture_of_a_carrier": {"charge_before": -1, "captures": "hole", "zero_phonon_line_eV": 1.84, "relaxation_energy_eV": 0.44, "mean_phonon_energy_meV": 27, "huang_rhys_factor": null, "classical_barrier_to_nonradiative_capture_eV": 1.13, "emission_peak_if_radiative_eV": 1.4, "emission_width_at_300_K_eV": 0.37}}, "ground_state": {"method": "r²SCAN", "program": "our DFT code", "energy_above_hull_meV_per_atom": 9, "magnetic_order": "none"}, "notes_on_the_results": {"notes": ["Aligned by the mean electrostatic potential, HSE06's valence-band top lies 0.71 eV below r²SCAN's, and its conduction-band bottom 0.16 eV above r²SCAN's, whose gap is 2.20 eV with the supercell's settings. Unless it is said below, a deep level stays put while those edges move, so its depth changes by that edge's shift.", "The level (+2/0) takes more than one electron at once (negative U), and there the charge +1 lies 1.03 eV higher.", "At a charge of +2, its nearest B (at first 1.95 Å away) moves about 0.55 Å outwards, its 2 nearest Cu (at first 2.26 to 2.32 Å away) move about 0.5 Å outwards, and its nearest Ga (at first 2.29 Å away) moves about 0.85 Å outwards. At a charge of 0, its nearest B (at first 1.95 Å away) moves about 0.55 Å outwards, its 2 nearest Cu (at first 2.26 to 2.32 Å away) move about 0.45 Å inwards, and its nearest Ga (at first 2.29 Å away) moves about 0.6 Å inwards. At a charge of −1, with one unpaired electron and 52% of the atoms' spin on one B, one Cu and one Ga, one Cu atom nearby moves 1.7 Å towards the site, and then has 1 B at 2.09 Å, 1 Cu at 2.44 Å and 1 Ga at 2.44 Å. At a charge of −2, one Cu atom nearby moves 1.7 Å towards the site, and then has 1 B at 2.01 Å, 1 Ga at 2.41 Å and 1 Cu at 2.46 Å. At a charge of −4, one Ga atom nearby moves 1.8 Å, into the empty site, and then has 1 B at 2.12 Å and 2 Cu at 2.38 Å.", "These energies put the crystal 9 meV per atom above its competing phases of other formulas, which is within the functional's error, so it is taken as level with them, which narrows the chemical potentials' range or fixes them.", "At a charge of −1 the defect can capture a hole from the valence-band top, which frees 1.84 eV. The atoms then move, by 11.7 amu^½ Å in mass-weighted distance, and give 0.44 eV to phonons, so the emission peaks at 1.40 eV. Of that relaxation, 0.05 eV is the correction for the cell's size, mostly for the ions' polarisation beyond it. The motion and its forces are only those within the cell. By the forces that set off that motion, the phonons' mean energy is 27 meV, and so the Huang–Rhys factor is 16. That makes the band 0.25 eV wide at half its height in the cold, and 0.37 eV at 300 K. The two states' parabolas cross 1.1 eV up, which is the classical barrier to capture without light. Any error in HSE06's gap passes into these energies. Stiff modes rule the phonons' mean energy, and far softer ones the atoms' motion, so that Huang–Rhys factor can't be trusted. In our tests in GaN, this method's emission peaks were 0.15 to 0.9 eV too low.", "At a charge of −4 the defect has more electrons than its kind usually holds. The extra electrons may be trapped on the host's atoms beside it, and no run shows whether they would be lower if trapped far away.", "A charge more negative than −2 would be unusual for this defect, and isn't counted. Whether a charge more negative than −2 is stable isn't known, since that turns on an energy that this method can't give.", "These numbers aren't settled, and are only for information. With the Fermi level at the valence-band top, the formation energy came out at 9.06 eV at a charge of −3 and 12.00 eV at −4. Counted from the valence-band top, the runs put the level (−2/−4) at 3.01 eV.", "With the Fermi level at the valence-band top, the formation energy is 2.56 eV at a charge of +1. By these runs that charge is never stable.", "With the Fermi level less than 0.08 eV below the conduction-band bottom its energy is below zero, so it would form until it had pushed the Fermi level back.", "The level (+2/0) lies inside r²SCAN's own valence band, and would leave the gap if it moved with that edge to HSE06's. At a charge of −4 it has in effect become Ga on S's site beside a vacancy of Ga. No barrier to that change was calculated, so a plain vacancy may persist, with other levels. Only the nearest neighbours are listed, so longer bonds may be left out. HSE06 often makes so wide a gap too narrow, by a few tenths of an eV or, in the widest, by over 2 eV, so levels may lie further from one edge or both than is given, and one just inside the true gap may be missed. The edges' error also passes into the formation energies of charged states, and of those with a shallow or localised carrier."]}, "run_times": {"this_property": ["Our DFT code, r²SCAN single point (8 atoms, 75 k-points): 9 s on 4 vCPUs (AMD EPYC).", "Our DFT code, HSE06 single point with band energies (8 atoms, 75 k-points, bands at 5 k-points): 46 s on 16 vCPUs (AMD EPYC).", "Our DFT code, r²SCAN single point with band energies (8 atoms, 128 k-points, bands at 4 k-points): 9 s on 4 vCPUs (AMD EPYC).", "Our DFT code, r²SCAN DFPT Γ-point phonons, permittivity and Born charges with their ground state (8 atoms, 128 k-points, further k-points of its own for the field's response): 21 s on 16 vCPUs (AMD EPYC).", "pydefect, finite-size charge corrections, 23 runs: 2 to 3 s each on 4 vCPUs, summing to 57 s.", "Its runs, timed or not, include those on the perfect crystal, and any on an element, but not those behind its hull of competing phases."]}}